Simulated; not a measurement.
{"formula": "GdMnTeO6", "space_group": "C2/c", "property": "refractive index and optical absorption", "method": {"name": "r²SCAN+U by independent particles, moved to HSE06's gap, without excitons, local fields, phonons or spin–orbit coupling", "program": "dft", "known_error": "We have no test on magnets, and in our tests on 54 other crystals with direct gaps over 1.2 eV, it missed the refractive index measured below the gap by 3% on average."}, "notes": ["The onsets share the error of HSE06's gap. In our tests on 44 magnetic insulators of 3d metals, HSE06 missed the measured gap, mostly an edge of absorption, by 0.7 eV on average, and was usually too wide.", "Coordinates of k are in the reciprocal axes of the conventional cell.", "The remaining notes are on the crystal's structure and ground state.", "In our tests on oxides, the gap in r²SCAN with a U missed measured ones by 0.5 eV on average, and was about as often too wide as too narrow.", "r²SCAN+U can choose the wrong magnetic order, or give one to a crystal that really has none.", "With a U, an order of the d orbitals can distort a crystal far more than it really does."], "caution": "Some of these results are doubtful; see the notes after them.", "values": {"refractive_index_at_long_wavelengths": 1.96, "electronic_permittivity": 3.83, "refractive_index_at_589_nm": 2.0, "refractive_index_at_589_nm_by_polarisation": {"at 29° from c": 1.91, "at 31° from a": 2.01, "along b": 2.09}, "birefringence_at_long_wavelengths": 0.154, "birefringence_at_589_nm": 0.177, "abbe_number": 25, "onset_of_direct_absorption_at_1_per_μm_eV": 3.02, "onset_above_band_gap_eV": 0.17, "onset_of_direct_absorption_at_10_per_μm_eV": 4.72, "direct_absorption_at_589_nm_per_μm": 0, "efficiency_of_an_ideal_solar_cell_0.5_μm_thick_by_direct_absorption_percent": 3.5}, "structure": {"cell": {"a": 5.3, "b": 8.764, "c": 9.883, "beta": 91.49}, "sites": [["Gd", "4a", 0, 0, 0], ["Mn", "4e", 0, 0.3291, 0.25], ["Te", "4e", 0, 0.6659, 0.25], ["O", "8f", 0.1331, 0.4972, 0.3578], ["O", "8f", 0.1583, 0.1904, 0.8665], ["O", "8f", 0.1903, 0.1745, 0.3525]], "relaxed_in": "r²SCAN+U (U = 1.7 eV on Mn)", "starting_structure": "a calculated one from the Open Quantum Materials Database"}, "ground_state": {"method": "r²SCAN+U", "program": "dft", "energy_above_hull_meV_per_atom": 0, "magnetic_order": "ferromagnetic", "kind_of_order_is_decided_in_this_method": false}, "notes_on_the_results": {"notes": ["Every transition is moved up by 1.57 eV, which makes the least direct gap 2.94 eV, as in HSE06. The band gap in HSE06 is 2.85 eV, and without phonons nothing is absorbed between the two.", "The transition across r²SCAN+U's least direct gap, at the zone-boundary point k = (0, 1, 0), is weak: its Kane energy 2|p|²/m is 0.09 eV, as a mean over polarisations. No transition at that point up to 3.0 eV higher has a mean Kane energy of 1 eV.", "Some polarisation reaches 1 per μm at 2.95 eV, and at 3.21 eV all of them do, a spread of 0.26 eV. The first polarisation lies at 19° from a and the last perpendicular to the ab plane, 73° apart.", "Up to 10 eV, the mean ε₂, smoothed by 0.1 eV, has 5 peaks, of which the lowest in energy and the most prominent are 0.50 at 3.3 eV, 1.3 at 5.5 eV, 3.4 at 7.1 eV and 4.0 at 8.5 eV.", "Sunlight (AM1.5G) offers 2.7 mA/cm² above the band gap of 2.85 eV, of which a film 500 nm thick on a mirror, with no reflection at its front, absorbs 1.5 by direct transitions. With only the radiative loss of a perfect absorber with that gap, a film's efficiency would be 3.5%. That is as uncertain as the absorption near the edge.", "The shift exceeds the gap that it corrects, so the strength of the absorption near the edge is uncertain. Where that absorption is strong, the index is uncertain too, even at long wavelengths. In a magnet one shift for all transitions is crude, and those within an ion's own shell, which colour many such crystals, are missing. If p, d or f levels of Te form a band edge, spin–orbit coupling mixes them, which can brighten a weak or forbidden transition, though not one that parity forbids, and can shrink the spread between polarisations. r²SCAN+U misplaces the f levels of Gd, so the transitions from or to them are unreliable.", "The remaining notes are on the crystal's structure and ground state.", "The crystal's relaxation began in space group P-31c with 18 atoms in the primitive cell, and didn't keep that symmetry.", "The magnetic order is undecided, since the lowest states are too close to rank with confidence.", "The gap depends on the order: in r²SCAN+U and on the same k-points, another state, with opposed spins and no net moment, has a gap that is 0.16 eV wider."]}, "run_times": {"this_property": ["HSE06 single point with band energies (18 atoms, 32 k-points, bands at 3 k-points, spin-polarised): 86 s on 16 vCPUs (Intel Xeon Platinum 8259CL).", "r²SCAN+U single point with independent-particle optics (18 atoms, 180 k-points, 182 bands, k·p interpolation between the k-points, spin-polarised): 59 s on 16 vCPUs (AMD EPYC).", "r²SCAN+U single point with independent-particle optics (18 atoms, 180 k-points, 1 k-point for the optics, 58 empty bands, spin-polarised): 87 s on 16 vCPUs (Intel Xeon).", "Together these used 62 vCPU-minutes."]}}